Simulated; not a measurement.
{"formula": "Pb8Cd(BO3)6", "space_group": "R-3", "property": "effective masses", "method": {"name": "r²SCAN without spin–orbit coupling or phonons, as the bare bands' conductivity masses, averaged over each edge's carriers at 300 K", "program": "The DFT code and BoltzTraP2 26.3.1", "known_error": "We have no test on bands as narrow as its holes', whose masses depend strongly on the functional, and whose real carriers often hop as small polarons, while in our tests the electrons' masses of 12 semiconductors were 8% off HSE06's."}, "notes": ["A carrier's mass is the harmonic mean over directions.", "The distance to the next band is the least at one k-point, among the states within 0.1 eV of the edge.", "Spin–orbit coupling on its heavy atoms can change the masses markedly.", "Coordinates of k are in the reciprocal axes of the conventional cell.", "The remaining notes are on the crystal's structure and ground state.", "The gap in r²SCAN is typically 20 to 30% too narrow, by our tests.", "With spin–orbit coupling a gap in r²SCAN is usually too narrow, so it needn't be nearer the real one than the gap without."], "values": {"electron_mass_mₑ": 2.3, "electron_masses_by_direction_mₑ": {"in the ab plane": 1.9, "along c": 5.1}, "electron_density_of_states_mass_mₑ": 6.0, "effective_density_of_conduction_states_at_300_K_per_cm3": 3.6e+20, "conduction_bottom_at": "zone-boundary point k = (0.5, 0, 0.5)", "distance_to_the_next_conduction_band_eV": 0.34, "hole_mass_mₑ": 5.5, "hole_masses_by_direction_mₑ": {"in the ab plane": 6.0, "along c": 4.7}, "hole_density_of_states_mass_mₑ": 7.3, "effective_density_of_valence_states_at_300_K_per_cm3": 4.9e+20, "valence_top_at": "zone-boundary point k = (0, 0, 1.5)", "distance_to_the_next_valence_band_eV": 0.01}, "structure": {"cell": {"a": 9.663, "c": 18.884}, "sites": [["Pb", "6c", 0, 0, 0.1901], ["Pb", "18f", 0.0299, 0.2713, 0.5827], ["Cd", "3a", 0, 0, 0], ["B", "18f", 0.0132, 0.6031, 0.5694], ["O", "18f", 0.0018, 0.4025, 0.1317], ["O", "18f", 0.0323, 0.1953, 0.0778], ["O", "18f", 0.0672, 0.5581, 0.4155]], "relaxed_in": "r²SCAN", "starting_structure": "a calculated one from the Materials Cloud three-dimensional crystals database, as copied in the data set Massive Atomic Diversity"}, "ground_state": {"method": "r²SCAN", "program": "dft", "energy_above_hull_meV_per_atom": 1, "magnetic_order": "none"}, "run_times": {"this_property": ["r²SCAN single point with band energies, 5 runs (33 atoms, 3×3×3 k-mesh): from 13 s (bands at 23 k-points) to 57 s (bands at 320 k-points) on 16 vCPUs (AMD EPYC), summing to 3.4 min.", "r²SCAN single point with band energies (33 atoms, 3×3×3 k-mesh, bands at 1 k-point): 19 s on 4 vCPUs (AMD EPYC).", "BoltzTraP2, band interpolation and Boltzmann transport (33 atoms, 8 bands, 439 irreducible k-points): 4 s on 4 vCPUs (Intel Xeon).", "Together these used 56 vCPU-minutes."]}}